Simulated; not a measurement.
{"material": "amorphous SiO₂/largely crystalline HfO₂ with an oxide layer of 50% Ga and 50% Po", "family": "dipole layers between amorphous silica and largely crystalline hafnia", "design": {"dopant": "Ga", "codopant": "Po", "share": 50}, "added_cations_1e14_per_cm2": {"Ga": 3.63, "Po": 3.63}, "method": "Learned potentials made this structure. NEP89 quenched the two films, and PET-MAD relaxed them, and then, with every mass set to 25 u, melted the middle of the stack at 5000 K, held it at 3200 K for 4.5 ps, cooled it to 1400 K in 9 ps and then to 100 K, and relaxed it. r²SCAN at 500 eV (PAW, Γ point, dipole correction) then relaxed it for up to 12 steps, towards 0.12 eV/Å. Atoms tagged 0 stayed where the potentials put them, and those tagged 2 moved as one body. The undoped stacks' and crystalline oxides' values were calculated beforehand in the DFT code, with the same PAW files. A threshold shift is the vacuum step of a blank, which is the same stack with a layer of HfO₂, less this stack's.", "check_against_measurements": "This method missed its check: for six elements, differences between mean shifts were 0.32 V off, where 0.25 was allowed and predicting no change gives 0.44. That supports a large change's direction, and not its size. The other quantities are unchecked. No measured shift was compared for Ga. No measured shift was compared for Po.", "limits": "There is no silicon channel, gate metal or fixed charge, and the layer was put at the interface by hand. The potentials have no explicit long-range electrostatics. PET-MAD's energies favour large dipoles more than r²SCAN's do, so it probably exaggerates differences between layers. The slab's free faces can set its gap. The melt's height is fixed by an assumed volume for each oxide, which the added thickness mostly repeats.", "note": "This is one small glass. Its step scatters from glass to glass by 0.6 to 1.2 V, depending on the layer, so only the mean of many is a prediction. A state's shares are as the DFT code divides it among the atoms, and another division would give other shares.", "zero_of_the_shifts": "The blank only adds HfO₂ to HfO₂, which should shift nothing, yet its vacuum step lies 0.26 ± 0.05 V from that of the stack with no layer, for an unknown cause. So the zero of these shifts is unsure by about that much, and those from the blank were mostly more negative than the measured ones.", "threshold_shift_of_all_cells_V": {"mean": -0.516, "standard_error": 0.066, "cells": 127, "mean_from_the_stack_with_no_layer": -0.252}, "r2SCAN": {"vacuum_step_hafnia_less_silica_eV": -0.318, "slab_gap_eV": 2.883, "highest_filled_state_shares": {"Si": 0.0, "O": 0.95, "Hf": 0.04, "Po": 0.0, "Ga": 0.01}, "lowest_empty_state_shares": {"Si": 0.03, "O": 0.44, "Hf": 0.01, "Po": 0.51, "Ga": 0.0}, "threshold_shift_V": -1.19, "largest_force_left_eV_per_angstrom": 0.05, "dopants": {"Ga": {"effective_coordination_number": 4.38, "oxygen_bond_angstrom": 1.876, "share_of_its_oxygens_on_Si": 0.12, "share_of_its_oxygens_on_Hf": 0.75}, "Po": {"effective_coordination_number": 3.58, "oxygen_bond_angstrom": 2.057, "share_of_its_oxygens_on_Si": 0.38, "share_of_its_oxygens_on_Hf": 0.56}}, "Si_O_Si_bridges": 41, "oxygens_on_one_Si": 14, "O_O_bonds": 0}, "structure_from_the_learned_potentials": {"cell_angstrom": [10.5, 10.5, 29.0], "elements": "Si O O O O O O Si O Si O O Si O Si Si O O O O O O O Si O Si Si Si O Si O O Si O Si O O O Si Si O O O O O O Si Si O O O O O O Si Si O O O O O Si Si O O O O Si O Si O Si O Hf Hf O Hf Hf Hf O O Hf Hf O O Hf Hf O Hf O O O O O O O Hf O Hf Hf O O O Hf O O O O O O Hf O O Hf O O O Hf O O O Hf O O O Hf O Hf O O O O O O O Hf Hf O Hf Hf O O O O O Po O Po Ga O O O Ga O O O O O O Ga Po O O O Po Ga", "tags": "0001010101010001011001101010100111000001011010011110001100101100101111101222212122212212112121222111122122112211111112222221122111212121122121111111111111111111111111", "positions_angstrom": [[4.192, 7.309, 6.218], [10.113, 2.678, 6.894], [5.676, 0.878, 5.096], [4.083, 4.669, 12.135], [7.445, 2.252, 6.602], [4.245, 7.297, 12.345], [2.158, 2.069, 6.373], [5.356, 8.09, 13.249], [2.629, 6.923, 5.991], [9.318, 5.459, 17.467], [1.363, 6.406, 8.319], [2.357, 6.096, 10.756], [7.486, 5.762, 8.553], [6.693, 7.176, 8.44], [5.198, 10.013, 5.916], [8.182, 0.349, 9.678], [8.448, 8.192, 6.352], [7.734, 5.072, 9.963], [8.658, 5.841, 12.198], [10.499, 6.681, 5.951], [5.989, 3.708, 5.229], [3.265, 2.638, 10.696], [0.363, 7.72, 10.551], [3.377, 1.341, 7.169], [9.152, 0.164, 10.912], [1.363, 6.176, 6.691], [0.023, 0.65, 11.601], [5.959, 2.256, 5.979], [5.784, 9.507, 12.473], [1.162, 3.162, 7.055], [6.44, 9.789, 6.937], [8.949, 3.355, 11.552], [0.986, 6.347, 9.919], [10.01, 3.806, 13.995], [8.837, 1.728, 7.199], [5.156, 6.067, 5.859], [8.263, 9.516, 8.755], [6.666, 4.734, 7.599], [5.213, 7.354, 9.057], [9.12, 2.832, 13.099], [4.788, 8.552, 5.312], [6.731, 7.231, 13.32], [4.828, 6.149, 10.041], [4.737, 2.256, 7.079], [8.97, 6.624, 14.644], [1.644, 3.34, 8.61], [6.424, 5.077, 6.005], [8.345, 7.037, 13.23], [5.359, 4.939, 17.976], [2.205, 2.912, 13.101], [0.912, 7.348, 13.181], [8.926, 6.031, 7.869], [8.643, 1.626, 8.807], [3.774, 10.405, 6.585], [3.508, 3.151, 12.251], [8.981, 4.866, 10.985], [4.245, 7.67, 7.816], [7.83, 5.786, 5.504], [5.171, 8.752, 9.891], [1.404, 4.589, 6.368], [4.846, 8.54, 14.677], [0.17, 8.263, 12.091], [8.938, 6.659, 6.359], [8.978, 0.225, 6.587], [0.923, 1.468, 10.519], [2.813, 1.052, 8.666], [10.404, 5.172, 10.255], [2.104, 2.164, 9.668], [0.767, 9.8, 12.103], [3.846, 6.063, 11.363], [4.551, 5.546, 15.449], [8.029, 9.513, 7.145], [6.84, 7.02, 18.824], [9.604, 1.523, 23.477], [4.356, 9.356, 22.376], [0.857, 7.917, 23.9], [6.105, 1.521, 23.477], [0.82, 3.436, 18.088], [9.604, 6.772, 23.476], [4.548, 9.632, 20.175], [2.606, 8.24, 22.083], [7.854, 9.359, 22.379], [2.606, 6.769, 23.473], [4.302, 4.252, 20.186], [0.852, 5.477, 23.842], [0.855, 4.106, 22.374], [8.061, 3.193, 18.767], [7.85, 5.479, 23.849], [2.764, 0.32, 19.593], [0.884, 10.294, 20.247], [7.856, 2.671, 23.903], [2.532, 8.978, 18.761], [6.105, 2.992, 22.088], [4.74, 7.812, 17.244], [7.856, 7.92, 23.904], [4.354, 7.918, 23.902], [7.854, 4.109, 22.377], [6.48, 10.096, 18.108], [7.896, 8.585, 18.189], [6.154, 0.658, 19.765], [1.254, 10.466, 17.2], [2.605, 2.989, 22.082], [4.353, 2.668, 23.902], [0.456, 6.665, 15.002], [7.85, 0.23, 23.852], [9.593, 0.27, 21.892], [0.072, 4.991, 16.549], [6.241, 2.37, 18.302], [0.858, 2.668, 23.901], [2.601, 0.265, 21.891], [2.411, 5.619, 19.811], [1.885, 7.099, 16.527], [4.168, 6.787, 19.932], [4.309, 3.074, 18.382], [4.381, 1.624, 19.888], [1.218, 2.506, 16.121], [7.904, 1.652, 20.118], [0.856, 9.356, 22.375], [9.604, 8.244, 22.088], [6.1, 0.269, 21.892], [0.852, 0.227, 23.844], [4.355, 4.107, 22.375], [2.602, 5.515, 21.89], [7.88, 9.568, 20.196], [9.677, 4.563, 18.785], [6.105, 6.769, 23.476], [6.099, 5.518, 21.89], [5.884, 5.622, 19.854], [2.386, 2.041, 18.45], [1.914, 5.177, 14.758], [4.356, 0.226, 23.847], [9.656, 9.525, 18.288], [6.106, 8.242, 22.088], [7.178, 8.546, 16.329], [9.593, 5.519, 21.891], [5.441, 9.673, 16.278], [9.53, 0.381, 19.786], [9.605, 2.993, 22.088], [2.605, 1.52, 23.474], [0.859, 8.327, 17.818], [4.355, 5.476, 23.846], [1.116, 6.92, 19.259], [7.458, 4.347, 20.219], [1.248, 4.013, 20.098], [0.151, 8.614, 15.696], [6.096, 6.296, 16.536], [9.09, 8.337, 12.552], [4.985, 10.447, 10.929], [4.203, 8.285, 18.931], [7.686, 2.465, 13.734], [5.937, 0.741, 15.111], [9.363, 7.067, 17.613], [1.227, 3.493, 14.53], [2.244, 0.367, 14.817], [2.654, 4.645, 17.893], [7.898, 4.704, 17.125], [9.837, 2.021, 18.497], [6.664, 0.722, 10.184], [4.012, 0.126, 17.38], [2.915, 5.578, 16.26], [5.761, 2.631, 14.667], [4.765, 2.222, 12.837], [4.075, 2.647, 16.296], [10.075, 1.475, 12.92], [0.342, 0.14, 15.401], [2.78, 1.22, 16.467]]}, "structure_after_r2SCAN": {"cell_angstrom": [10.5, 10.5, 29.0], "elements": "Si O O O O O O Si O Si O O Si O Si Si O O O O O O O Si O Si Si Si O Si O O Si O Si O O O Si Si O O O O O O Si Si O O O O O O Si Si O O O O O Si Si O O O O Si O Si O Si O Hf Hf O Hf Hf Hf O O Hf Hf O O Hf Hf O Hf O O O O O O O Hf O Hf Hf O O O Hf O O O O O O Hf O O Hf O O O Hf O O O Hf O O O Hf O Hf O O O O O O O Hf Hf O Hf Hf O O O O O Po O Po Ga O O O Ga O O O O O O Ga Po O O O Po Ga", "tags": "0001010101010001011001101010100111000001011010011110001100101100101111101222212122212212112121222111122122112211111112222221122111212121122121111111111111111111111111", "positions_angstrom": [[4.192, 7.309, 6.218], [10.113, 2.678, 6.894], [5.676, 0.878, 5.096], [4.226, 4.628, 12.083], [7.445, 2.252, 6.602], [4.402, 7.244, 12.34], [2.158, 2.069, 6.373], [5.541, 8.026, 13.228], [2.629, 6.923, 5.991], [9.671, 5.519, 17.301], [1.363, 6.406, 8.319], [2.432, 6.078, 10.759], [7.486, 5.762, 8.553], [6.693, 7.176, 8.44], [5.198, 10.013, 5.916], [8.194, 0.348, 9.687], [8.448, 8.192, 6.352], [7.782, 5.067, 9.955], [8.741, 5.806, 12.189], [10.499, 6.681, 5.951], [5.989, 3.708, 5.229], [3.343, 2.627, 10.623], [0.459, 7.75, 10.487], [3.377, 1.341, 7.169], [9.19, 0.183, 10.908], [1.363, 6.176, 6.691], [0.069, 0.668, 11.579], [5.959, 2.256, 5.979], [6.066, 9.351, 12.354], [1.162, 3.162, 7.055], [6.44, 9.789, 6.937], [9.062, 3.345, 11.52], [1.06, 6.345, 9.922], [10.292, 3.9, 13.868], [8.837, 1.728, 7.199], [5.156, 6.067, 5.859], [8.263, 9.516, 8.755], [6.666, 4.734, 7.599], [5.213, 7.354, 9.057], [9.324, 2.905, 13.085], [4.788, 8.552, 5.312], [6.901, 7.151, 13.405], [4.875, 6.118, 10.01], [4.737, 2.256, 7.079], [9.23, 6.631, 14.605], [1.644, 3.34, 8.61], [6.424, 5.077, 6.005], [8.517, 7.01, 13.228], [5.765, 4.986, 17.831], [2.387, 2.89, 13.051], [1.09, 7.361, 13.055], [8.926, 6.031, 7.869], [8.643, 1.626, 8.807], [3.774, 10.405, 6.585], [3.664, 3.107, 12.162], [9.048, 4.855, 10.957], [4.245, 7.67, 7.816], [7.83, 5.786, 5.504], [5.083, 8.761, 9.873], [1.404, 4.589, 6.368], [5.016, 8.588, 14.604], [0.28, 8.28, 12.028], [8.938, 6.659, 6.359], [8.978, 0.225, 6.587], [0.953, 1.497, 10.504], [2.813, 1.052, 8.666], [10.469, 5.186, 10.244], [2.136, 2.172, 9.652], [0.84, 9.824, 12.06], [3.936, 6.033, 11.356], [4.939, 5.582, 15.31], [8.029, 9.513, 7.145], [7.233, 7.076, 18.648], [9.992, 1.614, 23.314], [4.744, 9.448, 22.213], [1.245, 8.009, 23.737], [6.493, 1.612, 23.314], [1.195, 3.522, 17.964], [9.992, 6.864, 23.313], [4.94, 9.718, 20.016], [2.994, 8.331, 21.92], [8.242, 9.45, 22.216], [2.993, 6.86, 23.31], [4.682, 4.334, 20.019], [1.24, 5.568, 23.679], [1.243, 4.197, 22.211], [8.43, 3.25, 18.606], [8.238, 5.57, 23.686], [3.152, 0.396, 19.452], [1.265, 10.35, 20.06], [8.244, 2.763, 23.74], [2.928, 9.051, 18.612], [6.493, 3.083, 21.924], [5.103, 7.844, 17.119], [8.244, 8.012, 23.74], [4.742, 8.009, 23.739], [8.242, 4.2, 22.214], [6.843, 10.152, 17.942], [8.263, 8.658, 18.021], [6.536, 0.737, 19.605], [1.627, 10.544, 17.058], [2.993, 3.08, 21.919], [4.741, 2.76, 23.738], [0.74, 6.742, 14.919], [8.238, 0.321, 23.688], [9.981, 0.361, 21.729], [0.429, 5.05, 16.389], [6.616, 2.425, 18.116], [1.245, 2.759, 23.738], [2.988, 0.356, 21.728], [2.813, 5.705, 19.659], [2.232, 7.193, 16.383], [4.559, 6.873, 19.799], [4.694, 3.148, 18.243], [4.768, 1.71, 19.734], [1.542, 2.572, 16.004], [8.284, 1.724, 19.953], [1.244, 9.447, 22.212], [9.992, 8.335, 21.925], [6.488, 0.36, 21.728], [1.24, 0.318, 23.681], [4.743, 4.198, 22.211], [2.99, 5.606, 21.727], [8.265, 9.645, 20.012], [10.033, 4.636, 18.621], [6.493, 6.861, 23.313], [6.487, 5.609, 21.727], [6.269, 5.702, 19.703], [2.758, 2.115, 18.307], [2.241, 5.283, 14.605], [4.743, 0.318, 23.684], [10.022, 9.609, 18.098], [6.494, 8.334, 21.925], [7.501, 8.578, 16.16], [9.981, 5.61, 21.728], [5.759, 9.714, 16.15], [9.912, 0.454, 19.62], [9.993, 3.085, 21.925], [2.993, 1.611, 23.311], [1.245, 8.407, 17.709], [4.743, 5.567, 23.683], [1.499, 6.993, 19.11], [7.83, 4.415, 20.042], [1.635, 4.106, 19.93], [0.479, 8.708, 15.526], [6.478, 6.35, 16.403], [9.208, 8.307, 12.498], [5.072, 10.378, 11.02], [4.596, 8.362, 18.793], [7.93, 2.635, 13.829], [6.175, 0.762, 14.912], [9.737, 7.128, 17.421], [1.49, 3.613, 14.462], [2.565, 0.423, 14.671], [3.039, 4.742, 17.728], [8.26, 4.771, 16.936], [10.223, 2.094, 18.345], [6.676, 0.684, 10.204], [4.379, 0.214, 17.253], [3.294, 5.696, 16.088], [5.921, 2.65, 14.523], [4.926, 2.156, 12.68], [4.393, 2.71, 16.135], [10.186, 1.49, 12.914], [0.694, 0.214, 15.294], [3.107, 1.275, 16.351]]}, "run_times": ["melt and quench of 2 cells with the learned potential PET-MAD, 64 runs (166 atoms): 2,006 to 6,921 s each on 4 vCPUs (AMD EPYC, Intel Xeon).", "r²SCAN relaxation, 128 runs (166 atoms): 451 to 1,874 s each on 16 vCPUs (AMD EPYC, Intel Xeon).", "HSE06 single point, 4 runs (166 atoms): 658 to 1,834 s each on 16 vCPUs (AMD EPYC, Intel Xeon)."]}